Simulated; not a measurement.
{"formula": "K3NaTh2O6", "space_group": "C2/c", "property": "band gap under pressure", "method": {"name": "r²SCAN, from cells of slightly less and more volume with the shape and atoms relaxed, at 0 K", "program": "dft", "known_error": "In our tests of r²SCAN on nine mostly stiff crystals without moments, the gap's dE/d ln V was on average 1.0 eV from the measured one and its dE/dP 7 meV per GPa, though a soft crystal's error per GPa can be many times that."}, "notes": ["The slopes leave out spin–orbit coupling, which can change them.", "The remaining notes are on the crystal's structure and ground state.", "The gap in r²SCAN is typically 20 to 30% too narrow, by our tests.", "With spin–orbit coupling a gap in r²SCAN is usually too narrow, so it needn't be nearer the real one than the gap without."], "values": {"gap_slope_with_pressure_meV_per_GPa": 95.5, "gap_slope_with_log_volume_eV": -5.9, "least_direct_gap_slope_with_log_volume_eV": -5.9, "hydrostatic_bulk_modulus_GPa": 61.8}, "structure": {"cell": {"a": 6.292, "b": 10.904, "c": 12.613, "beta": 99.54}, "sites": [["K", "4c", 0.25, 0.25, 0], ["K", "8f", 0.2326, 0.0776, 0.4998], ["Na", "4e", 0, 0.9164, 0.25], ["Th", "4e", 0, 0.2506, 0.25], ["Th", "4e", 0, 0.5833, 0.25], ["O", "8f", 0.0991, 0.4166, 0.1517], ["O", "8f", 0.151, 0.2671, 0.6521], ["O", "8f", 0.1503, 0.0995, 0.1527]], "relaxed_in": "r²SCAN", "starting_structure": "a measured one from the Crystallography Open Database"}, "ground_state": {"method": "r²SCAN", "program": "dft", "energy_above_hull_meV_per_atom": 3, "band_gap_eV": 4.37, "band_gap_with_spin_orbit_eV": 4.15, "magnetic_order": "none"}, "notes_on_the_results": {"notes": ["With 2% less and more volume (steps of 0.02 in ln V), and the shape and atoms relaxed, the pressure changes by +1.29 and −1.18 GPa, which is a bulk modulus of 61.8 GPa. Each 1% of volume changes a by 0.26%, b by 0.27% and c by 0.48%, and the angles too.", "The r²SCAN gap changes by +118 meV when squeezed and by −118 meV when stretched, so dE/d ln V is −5.90 eV and dE/dP is 95.5 meV per GPa.", "The gap stays direct, so the least direct gap has nearly the same slope."]}, "run_times": {"this_property": ["r²SCAN relaxation in a fixed cell, 7 runs (24 atoms, 108 k-points): from 20 s (2 steps) to 36 s (4 steps) on 16 vCPUs (AMD EPYC), summing to 3.2 min.", "r²SCAN single point with band energies, 3 runs (24 atoms, 30 k-points, bands at 32 k-points): 11 to 13 s each on 16 vCPUs (AMD EPYC), summing to 35 s.", "Together these used 61 vCPU-minutes."]}}